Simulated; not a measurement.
{"formula": "Ho2OSeF2", "space_group": "P6_3/m", "property": "band gap", "method": {"name": "HSE06, without phonons or spin–orbit coupling", "program": "our DFT code", "known_error": "In our tests on six semiconductors with 4f electrons in the core, HSE06's gap was narrower than the measured one, mostly an edge of absorption, by 0.35 eV on average and by up to 0.6."}, "notes": ["Real 4f levels can lie within the gap, and absorb light below it.", "The remaining notes are on the crystal's structure and ground state.", "Ho is calculated as trivalent, with its 4f electrons held in the core, so their moment and levels are left out. Its PAW file is pslibrary's, regenerated with an added f projector that was set by agreement with VASP."], "values": {"band_gap_eV": 3.88, "gap_type": "indirect, but nearly direct", "valence_top_at": "M", "conduction_bottom_at": "Γ", "least_direct_gap_eV": 3.9, "least_direct_gap_at": "Γ"}, "structure": {"cell": {"a": 13.227, "c": 3.692}, "sites": [["Ho", "6h", 0.0553, 0.2886, 0.25], ["Ho", "6h", 0.1165, 0.6028, 0.25], ["O", "6h", 0.4265, 0.0143, 0.25], ["Se", "6h", 0.4872, 0.2809, 0.25], ["F", "6h", 0.0662, 0.752, 0.25], ["F", "6h", 0.207, 0.1057, 0.25]], "relaxed_in": "r²SCAN", "starting_structure": "a calculated one from the Materials Project"}, "ground_state": {"method": "r²SCAN", "program": "our DFT code", "energy_above_hull_meV_per_atom": 0, "band_gap_eV": 3.39, "magnetic_order_without_4f_moments": "none"}, "notes_on_the_results": {"notes": ["At their nearest, the two edges' k-points lie 0.27 Å⁻¹ apart."]}, "run_times": {"this_property": ["Our DFT code, HSE06 single point with band energies (36 atoms, 20 k-points, bands at 6 k-points): 11 min on 16 vCPUs (AMD EPYC)."]}}